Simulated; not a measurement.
{"formula": "KLiS", "space_group": "P6_3/mmc", "property": "band gap under pressure", "method": {"name": "r²SCAN, from cells of slightly less and more volume with the shape and atoms relaxed, at 0 K", "program": "our DFT code", "known_error": "In our tests of r²SCAN on nine mostly stiff crystals without moments, the gap's dE/d ln V was on average 1.0 eV from the measured one and its dE/dP 7 meV per GPa, though a soft crystal's error per GPa can be many times that."}, "notes": ["The remaining notes are on the crystal's structure and ground state.", "A real form can lie above another if it is made at high pressure or temperature. DFT can also misrank two forms, as r²SCAN puts rutile above anatase, and hcp Co above bcc.", "The gap in r²SCAN is typically 20 to 30% too narrow, by our tests."], "caution": "The crystal's structure or ground state is in some doubt; see the notes after the results.", "structure": {"cell": {"a": 4.194, "c": 8.953}, "sites": [["K", "2a", 0, 0, 0], ["Li", "2c", "1/3", "2/3", 0.25], ["S", "2d", "1/3", "2/3", 0.75]], "relaxed_in": "r²SCAN", "starting_structure": "a calculated one from the Materials Project"}, "values": {"gap_slope_with_pressure_meV_per_GPa": 147, "gap_slope_with_log_volume_eV": -4.23, "least_direct_gap_slope_with_log_volume_eV": -4.23, "hydrostatic_bulk_modulus_GPa": 28.8}, "ground_state": {"method": "r²SCAN", "program": "our DFT code", "energy_above_hull_meV_per_atom": 51, "band_gap_eV": 3.36, "magnetic_order": "none"}, "repeats": [{"of": "a calculation under pressure", "report": ["This is VASP's calculation of the response to pressure, in r²SCAN, after the crystal was relaxed again.", "Under pressure: with 2% less and more volume (steps of 0.02 in ln V), and the shape and atoms relaxed, the pressure changes by +0.62 and −0.55 GPa, which is a bulk modulus of 29.2 GPa.", "The r²SCAN gap changes by +87 meV when squeezed and by −87 meV when stretched, so dE/d ln V is −4.34 eV and dE/dP is 148.8 meV per GPa.", "The gap stays direct, so the least direct gap has the same slope.", "In our tests in r²SCAN, its moduli then differed from our DFT code's by 3 to 7%.", "To allow for noise, this repeat takes a kink 1.5 times as large as a first run would. It may leave a strained cell's shape less fully relaxed, and doesn't refine its search for the band edges."], "run_times": {"this_calculation": ["The learned potential PET-OMat, finite-difference Hessian to precondition DFT's relaxation, 6 runs (6 atoms): 1 to 9 s each on 4 vCPUs (AMD EPYC), summing to 16 s."]}}], "notes_on_the_results": {"notes": ["With 2% less and more volume (steps of 0.02 in ln V), and the shape and atoms relaxed, the pressure changes by +0.60 and −0.55 GPa, which is a bulk modulus of 28.8 GPa. Each 1% of volume changes a by 0.25% and c by 0.50%.", "The r²SCAN gap changes by +85 meV when squeezed and by −84 meV when stretched, so dE/d ln V is −4.23 eV and dE/dP is 146.8 meV per GPa.", "The gap stays direct, so the least direct gap has nearly the same slope.", "The remaining notes are on the crystal's structure and ground state.", "The crystal lies 51 meV per atom above another structure of this formula, one from the Materials Project in space group P4/nmm."]}, "run_times": {"this_property": ["Our DFT code, r²SCAN relaxation in a fixed cell, 5 runs (6 atoms, 405 k-points, 1 step): 10 to 11 s each on 4 vCPUs (Intel Xeon), summing to 53 s.", "Our DFT code, r²SCAN single point with band energies, 3 runs (6 atoms, 108 k-points, bands at 39 k-points): 8 s each on 4 vCPUs (Intel Xeon), summing to 24 s.", "Together these used 5.1 vCPU-minutes."]}}